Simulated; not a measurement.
{"formula": "Ba2Zn3Sb2O2", "space_group": "I4/mmm", "property": "relaxed structure and formation energy", "method": {"name": "r²SCAN", "program": "dft", "known_error": "On compounds other than oxides and halides in our tests, it missed measured formation enthalpies by 0.06 eV per atom and volumes by 1.6% on average. Its competing phases and elements may have used any of our builds. Put on one zero, their energies agreed within 0.13 meV per atom in nine of ten, but about one magnetic run in fifty ended in another state."}, "notes": ["A learned potential took the relaxation's first steps, and DFT finished it. No distortion of lower symmetry was looked for, except any that an order of spins or orbitals brings, so the crystal may be unstable against one.", "The values with spin–orbit coupling rest on a further run, with no atom moved. All the others leave it out.", "The hull is built from a list of measured and predicted phases of these elements, in the same method. Most of those were relaxed by a learned potential and then loosely by DFT, which in a few left the potential's cell as it was.", "A label such as Zn1 counts that element's sites, in the structure's order.", "The formation energy is relative to bcc Ba, hcp Zn, rhombohedral Sb and O₂ molecules.", "Our list of phases has no other structure of this formula, so none was compared."], "caution": "Some of these results are doubtful; see the notes after them.", "structure": {"cell": {"a": 4.298, "c": 20.866}, "sites": [["Ba", "4e", 0, 0, 0.4174], ["Zn", "2a", 0, 0, 0], ["Zn", "4d", 0, 0.5, 0.25], ["Sb", "4e", 0, 0, 0.171], ["O", "4c", 0, 0.5, 0]], "relaxed_in": "r²SCAN", "before_relaxation": {"source": "a calculated one from the Alexandria database", "space_group": "I4/mmm", "cell": {"a": 4.357, "c": 21.049}, "sites": [["Ba", "4e", 0, 0, 0.4169], ["Zn", "2a", 0, 0, 0], ["Zn", "4d", 0, 0.5, 0.25], ["Sb", "4e", 0, 0, 0.1708], ["O", "4c", 0, 0.5, 0]]}}, "values": {"formation_energy_eV_per_atom": -1.339, "energy_above_hull_meV_per_atom": 65, "cohesive_energy_eV_per_atom": 3.48, "band_gap_eV": 0.0, "states_at_fermi_level_per_eV_per_atom": 0.03, "unenhanced_sommerfeld_coefficient_mJ_per_K2_per_mol_of_atoms": 0.06, "density_g_per_cm3": 6.43, "volume_Å3_per_atom": 21.42, "magnetic_order": "none", "formation_energy_with_spin_orbit_eV_per_atom": -1.34, "band_gap_with_spin_orbit_eV": 0.0, "states_at_fermi_level_with_spin_orbit_per_eV_per_atom": 0.03, "dimensions_of_bonding": 3, "is_polar": false, "nearest_neighbours_Å": {"Zn–O": 2.15, "Zn–Sb": 2.71, "Ba–O": 2.75}, "neighbours": {"Ba": "4 O at 2.75 Å, 1 Ba at 3.45 Å, 4 Zn at 3.49 Å and 4 Sb at 3.56 Å", "Zn1": "4 O at 2.15 Å [ZnO₄ square]", "Zn2": "4 Sb at 2.71 Å and 4 Zn at 3.04 Å", "Sb": "4 Zn at 2.71 Å and 4 Ba at 3.56 Å", "O": "2 Zn at 2.15 Å (180° apart) and 4 Ba at 2.75 Å [OZn₂Ba₄ octahedron, angles 77 to 103°]"}, "lowest_mixture_of_other_formulas": [{"formula": "Ba2Zn2Sb2O", "space_group": "P6_3/mmc", "share_of_atoms": 0.778, "formation_energy_eV_per_atom": -1.338, "structure_is_from": "OQMD"}, {"formula": "ZnO", "space_group": "P6_3mc", "share_of_atoms": 0.222, "formation_energy_eV_per_atom": -1.636, "structure_is_from": "the Materials Project"}], "energy_above_that_mixture_meV_per_atom": 65}, "notes_on_the_results": {"notes": ["The states at the Fermi level are averaged over about 0.1 eV. Its bands overlap so little that this average may be what gives it most of them, so they and the Sommerfeld coefficient are only rough.", "Through its 4 O, Ba shares a face with 1 Ba, edges with 4 Zn, and corners with 8 Ba (Ba–O–Ba 103 to 180°). Through its 4 O, Zn1 shares edges with 8 Ba, and corners with 4 Zn (Zn–O–Zn 180°). That count leaves out Sb.", "No lower state came from starting with parallel spins.", "It has no gap, as the valence and conduction bands overlap, by at least 0.06 eV.", "With spin–orbit coupling any gap is at most 0.02 eV.", "Its bands, in r²SCAN, touch or overlap only slightly, and that functional can close a real gap."]}, "run_times": {"relaxation_and_ground_state": ["The learned potential PET-MAD, first guess at the structure, which DFT may not use (9 atoms): 13 s on 4 vCPUs (AMD EPYC).", "r²SCAN single point, 5 runs (9 atoms): from 7 s (243 k-points, light settings) to 20 s (512 k-points) on 4 vCPUs (AMD EPYC), summing to 69 s.", "r²SCAN relaxation (9 atoms, 243 k-points, 6 steps): 9 s on 16 vCPUs (AMD EPYC).", "r²SCAN single point with band energies, 2 runs (9 atoms, 243 k-points): 11 s (bands at 127 k-points) and 15 s (bands at 387 k-points) on 16 vCPUs (AMD EPYC).", "r²SCAN single point with band energies, 2 runs (9 atoms, 243 k-points): 9 s (bands at 6 k-points) and 15 s (bands at 7 k-points) on 4 vCPUs (AMD EPYC).", "r²SCAN single point with density of states (9 atoms, 147 k-points, 1,176-point k-mesh for the density of states): 26 s on 4 vCPUs (AMD EPYC).", "r²SCAN+SOC single point with density of states (9 atoms, 147 k-points, 1,176-point k-mesh for the density of states): 79 s on 16 vCPUs (AMD EPYC).", "r²SCAN+SOC single point with band energies (9 atoms, 147 k-points, bands at 10 k-points): 11 s on 16 vCPUs (AMD EPYC).", "Together these used 42 vCPU-minutes."]}}